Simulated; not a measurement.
{"material": "amorphous SiO₂/largely crystalline HfO₂ with an oxide layer of Ta, at 3.6×10¹⁴ cations/cm²", "family": "thinner and thicker dipole layers between amorphous silica and largely crystalline hafnia", "design": {"dopant": "Ta", "codopant": null, "share": 50, "cations": 4}, "added_cations_1e14_per_cm2": {"Ta": 3.63}, "method": "Learned potentials made this structure. NEP89 quenched the two films, and PET-MAD relaxed them, and then, with every mass set to 25 u, melted the middle of the stack at 5000 K, held it at 3200 K for 4.5 ps, cooled it to 1400 K in 9 ps and then to 100 K, and relaxed it. r²SCAN at 500 eV (PAW, Γ point, dipole correction) then relaxed it for up to 12 steps, towards 0.12 eV/Å. Atoms tagged 0 stayed where the potentials put them, and those tagged 2 moved as one body. The undoped stacks' and crystalline oxides' values were calculated beforehand in the DFT code, with the same PAW files. A threshold shift is the vacuum step of a blank, which is the same stack with a layer of HfO₂, less this stack's. The blank's layer has as many cations as this one. What HSE06 adds to the blank is taken from a blank with eight. No cell was tested for whether bonds still join the silica to the hafnia.", "check_against_measurements": "At this dose the method failed its check. With La, Al and Y, mean shifts from the blank were 0.165 V off, where predicting no shift gives 0.166, though the three came out in the measured order. From the stack with no layer, which wasn't the check's zero, they were 0.05 V off. The measured values were interpolated or scaled from other doses, and the other elements and quantities are unchecked at this one. Measured with Ta alone, in other stacks: about +0.1 V from a cap of unknown dose (Sato et al., VLSI Symposium 2008).", "limits": "There is no silicon channel, gate metal or fixed charge, and the layer was put at the interface by hand. The potentials have no explicit long-range electrostatics. PET-MAD's energies favour large dipoles more than r²SCAN's do, so it probably exaggerates differences between layers. The slab's free faces can set its gap. The melt's height is fixed by an assumed volume for each oxide, which the added thickness mostly repeats.", "note": "This is one small glass. Its step scatters from glass to glass by 0.6 to 1.2 V, depending on the layer, so only the mean of many is a prediction. A state's shares are as the DFT code divides it among the atoms, and another division would give other shares.", "zero_of_the_shifts": "The blank only adds HfO₂ to HfO₂, which should shift nothing, yet its vacuum step lies 0.21 ± 0.05 V from that of the stack with no layer, for an unknown cause. So the zero of these shifts is unsure by about that much, and those from the blank were mostly more negative than the measured ones.", "threshold_shift_of_all_cells_V": {"mean": -0.264, "standard_error": 0.068, "cells": 128, "mean_from_the_stack_with_no_layer": -0.051}, "r2SCAN": {"vacuum_step_hafnia_less_silica_eV": -0.864, "slab_gap_eV": 3.634, "highest_filled_state_shares": {"Si": 0.0, "O": 0.94, "Hf": 0.05, "Ta": 0.0}, "lowest_empty_state_shares": {"Si": 0.0, "O": 0.34, "Hf": 0.12, "Ta": 0.54}, "threshold_shift_V": -0.58, "largest_force_left_eV_per_angstrom": 0.039, "dopants": {"Ta": {"effective_coordination_number": 5.06, "oxygen_bond_angstrom": 1.941, "share_of_its_oxygens_on_Si": 0.15, "share_of_its_oxygens_on_Hf": 0.9}}, "Si_O_Si_bridges": 45, "oxygens_on_one_Si": 6, "O_O_bonds": 0}, "structure_from_the_learned_potentials": {"cell_angstrom": [10.5, 10.5, 28.0], "elements": "Si O O O O O O Si O Si O O Si O Si Si O O O O O O O Si O Si Si Si O Si O O Si O Si O O O Si Si O O O O O O Si Si O O O O O O Si Si O O O O O Si Si O O O O Si O Si O Si Hf O O Hf O O Hf Hf Hf O O Hf O O Hf O O O O O O Hf Hf O O Hf O O O O O O O O Hf O O Hf O O Hf Hf O O Hf O O O O O O Hf O Hf O O O Hf O O O Hf Hf Hf Hf O O O O O Hf Hf O Ta Ta O Ta O O O O O O O O Ta", "tags": "11101010101011101001100101010110001111101001011000011100110100110100000121111222111222112121221211121112111222122122121122212111121221212121222211111111111111", "positions_angstrom": [[7.545, 4.141, 12.038], [2.44, 0.048, 10.999], [4.47, 6.069, 15.533], [4.388, 4.452, 6.102], [2.933, 8.237, 11.844], [7.135, 4.186, 6.035], [2.829, 2.545, 11.764], [8.097, 5.47, 6.411], [6.955, 2.627, 12.218], [2.338, 1.19, 5.847], [6.563, 1.456, 9.819], [5.652, 2.505, 7.48], [5.842, 7.551, 9.603], [7.19, 6.687, 9.742], [10.286, 5.291, 12.37], [0.326, 8.301, 8.472], [8.271, 8.29, 11.885], [5.387, 7.601, 8.08], [7.51, 8.94, 7.013], [7.134, 0.058, 12.107], [3.938, 6.2, 13.002], [2.685, 3.723, 7.815], [7.8, 0.941, 7.604], [1.245, 2.75, 11.429], [9.202, 10.196, 5.458], [6.404, 1.334, 11.427], [0.176, 9.542, 5.789], [3.248, 6.0, 14.449], [9.549, 5.746, 5.71], [3.461, 1.312, 10.937], [9.936, 6.374, 11.209], [5.148, 8.707, 5.818], [6.307, 1.23, 8.252], [0.181, 9.492, 7.404], [1.866, 9.042, 10.934], [6.699, 5.203, 12.923], [9.552, 8.286, 9.474], [4.691, 6.884, 10.53], [7.347, 5.208, 9.131], [5.132, 10.328, 6.074], [0.194, 6.199, 13.663], [1.743, 5.409, 5.874], [5.978, 4.854, 8.316], [2.472, 4.581, 14.557], [0.517, 6.892, 7.682], [3.583, 1.777, 9.388], [4.313, 7.419, 12.008], [0.481, 6.482, 6.108], [0.49, 7.967, 5.322], [2.345, 2.781, 5.389], [3.814, 0.568, 5.529], [6.259, 8.995, 10.218], [1.667, 8.544, 9.399], [0.928, 4.292, 11.812], [2.765, 4.144, 6.244], [6.256, 7.944, 6.75], [7.616, 4.28, 10.412], [5.613, 8.271, 12.587], [8.501, 5.274, 7.986], [4.844, 0.996, 11.668], [6.557, 0.323, 5.412], [7.849, 10.387, 6.342], [6.828, 9.018, 11.752], [0.394, 8.845, 11.621], [1.267, 0.123, 5.217], [1.142, 2.547, 9.763], [5.297, 0.058, 7.7], [2.272, 2.344, 8.56], [1.971, 1.234, 7.43], [5.749, 4.013, 6.926], [7.004, 6.656, 6.131], [9.626, 7.955, 11.065], [9.832, 2.165, 22.348], [4.691, 1.602, 16.59], [4.55, 3.912, 18.496], [0.575, 5.435, 18.662], [9.16, 9.082, 17.64], [3.434, 3.914, 22.774], [1.992, 7.413, 21.252], [4.582, 5.662, 22.34], [5.345, 2.126, 18.744], [7.443, 0.722, 15.513], [2.133, 5.373, 17.176], [9.83, 5.664, 22.356], [5.832, 5.663, 20.755], [5.874, 0.412, 22.722], [0.411, 2.137, 18.684], [1.698, 3.846, 19.241], [8.682, 7.416, 22.783], [6.918, 2.356, 17.487], [8.686, 0.421, 22.782], [10.364, 4.547, 16.596], [8.683, 3.913, 22.778], [4.581, 9.16, 22.346], [7.965, 7.482, 17.313], [0.582, 9.158, 20.771], [9.767, 3.824, 19.054], [8.444, 4.019, 17.546], [9.198, 6.145, 18.144], [0.625, 3.916, 22.721], [6.873, 7.423, 19.116], [2.733, 0.662, 15.03], [9.747, 0.446, 19.047], [3.11, 9.161, 20.958], [1.043, 0.016, 16.821], [4.398, 7.203, 18.412], [2.778, 7.255, 17.125], [8.361, 2.166, 20.959], [0.626, 0.414, 22.721], [7.247, 7.415, 21.249], [0.168, 9.405, 14.314], [3.434, 7.412, 22.773], [9.833, 9.164, 22.358], [5.63, 5.549, 18.683], [8.36, 9.167, 20.971], [3.106, 5.663, 20.957], [0.969, 0.78, 14.165], [0.588, 2.164, 20.765], [9.362, 2.12, 17.262], [6.623, 9.129, 17.145], [0.58, 5.667, 20.769], [3.113, 2.162, 20.964], [5.875, 3.919, 22.721], [8.213, 0.412, 17.587], [3.434, 0.411, 22.777], [5.359, 9.103, 18.624], [4.292, 0.428, 18.708], [1.826, 0.433, 19.064], [3.529, 9.213, 17.088], [7.248, 0.416, 21.254], [1.622, 7.432, 19.001], [8.359, 5.666, 20.968], [5.874, 7.409, 22.717], [6.183, 5.056, 14.837], [7.245, 3.916, 21.249], [0.494, 9.372, 18.503], [4.581, 2.163, 22.353], [8.903, 7.351, 15.448], [5.835, 2.169, 20.77], [7.116, 4.152, 19.146], [0.624, 7.415, 22.73], [5.835, 9.159, 20.764], [1.996, 3.912, 21.248], [1.997, 0.412, 21.25], [0.514, 2.521, 14.916], [0.162, 7.674, 14.965], [2.901, 0.528, 16.992], [5.259, 3.379, 14.572], [1.428, 3.786, 15.946], [2.018, 2.442, 17.161], [6.882, 0.384, 19.114], [0.802, 7.914, 16.765], [9.044, 4.289, 12.632], [6.78, 5.716, 16.907], [2.289, 7.21, 14.972], [7.56, 3.708, 15.528], [0.555, 1.603, 12.363], [6.293, 2.145, 15.657]]}, "structure_after_r2SCAN": {"cell_angstrom": [10.5, 10.5, 28.0], "elements": "Si O O O O O O Si O Si O O Si O Si Si O O O O O O O Si O Si Si Si O Si O O Si O Si O O O Si Si O O O O O O Si Si O O O O O O Si Si O O O O O Si Si O O O O Si O Si O Si Hf O O Hf O O Hf Hf Hf O O Hf O O Hf O O O O O O Hf Hf O O Hf O O O O O O O O Hf O O Hf O O Hf Hf O O Hf O O O O O O Hf O Hf O O O Hf O O O Hf Hf Hf Hf O O O O O Hf Hf O Ta Ta O Ta O O O O O O O O Ta", "tags": "11101010101011101001100101010110001111101001011000011100110100110100000121111222111222112121221211121112111222122122121122212111121221212121222211111111111111", "positions_angstrom": [[7.338, 4.146, 11.966], [2.294, 0.043, 10.977], [3.908, 6.346, 15.553], [4.388, 4.452, 6.102], [2.967, 8.277, 11.804], [7.135, 4.186, 6.035], [2.638, 2.521, 11.766], [8.097, 5.47, 6.411], [6.686, 2.661, 12.231], [2.338, 1.19, 5.847], [6.491, 1.439, 9.828], [5.652, 2.505, 7.48], [5.85, 7.536, 9.6], [7.191, 6.663, 9.746], [10.044, 5.241, 12.262], [0.326, 8.301, 8.472], [8.27, 8.308, 11.858], [5.387, 7.601, 8.08], [7.51, 8.94, 7.013], [7.079, 0.089, 12.086], [3.944, 6.323, 13.084], [2.685, 3.723, 7.815], [7.8, 0.941, 7.604], [1.069, 2.734, 11.346], [9.202, 10.196, 5.458], [6.269, 1.323, 11.423], [0.176, 9.542, 5.789], [2.838, 6.247, 14.322], [9.549, 5.746, 5.71], [3.322, 1.299, 10.973], [9.737, 6.28, 11.045], [5.148, 8.707, 5.818], [6.307, 1.23, 8.252], [0.181, 9.492, 7.404], [1.83, 9.007, 10.928], [6.453, 5.311, 12.638], [9.526, 8.318, 9.434], [4.7, 6.88, 10.532], [7.346, 5.188, 9.122], [5.132, 10.328, 6.074], [-0.171, 6.21, 13.535], [1.743, 5.409, 5.874], [5.978, 4.854, 8.316], [2.08, 4.832, 14.278], [0.517, 6.892, 7.682], [3.54, 1.778, 9.433], [4.334, 7.469, 11.985], [0.481, 6.482, 6.108], [0.49, 7.967, 5.322], [2.345, 2.781, 5.389], [3.814, 0.568, 5.529], [6.261, 8.984, 10.208], [1.663, 8.525, 9.388], [0.716, 4.268, 11.732], [2.765, 4.144, 6.244], [6.256, 7.944, 6.75], [7.545, 4.182, 10.346], [5.63, 8.289, 12.59], [8.501, 5.274, 7.986], [4.717, 0.952, 11.684], [6.557, 0.323, 5.412], [7.849, 10.387, 6.342], [6.833, 9.04, 11.739], [0.396, 8.634, 11.614], [1.267, 0.123, 5.217], [1.081, 2.559, 9.68], [5.297, 0.058, 7.7], [2.272, 2.344, 8.56], [1.971, 1.234, 7.43], [5.749, 4.013, 6.926], [7.004, 6.656, 6.131], [9.571, 7.884, 10.992], [9.196, 2.448, 21.934], [4.143, 1.877, 16.207], [3.93, 4.236, 18.069], [-0.045, 5.735, 18.265], [8.592, 9.37, 17.174], [2.798, 4.197, 22.361], [1.355, 7.696, 20.839], [3.946, 5.945, 21.927], [4.788, 2.491, 18.326], [6.872, 0.975, 15.103], [1.512, 5.7, 16.806], [9.194, 5.948, 21.943], [5.196, 5.946, 20.342], [5.238, 0.695, 22.308], [-0.211, 2.444, 18.273], [1.055, 4.123, 18.817], [8.046, 7.699, 22.37], [6.346, 2.639, 17.048], [8.049, 0.704, 22.369], [9.803, 4.783, 16.277], [8.047, 4.196, 22.364], [3.944, 9.443, 21.933], [7.389, 7.775, 16.9], [-0.055, 9.441, 20.358], [9.113, 4.1, 18.682], [7.851, 4.302, 17.142], [8.611, 6.455, 17.755], [-0.011, 4.199, 22.307], [6.295, 7.706, 18.694], [2.276, 0.848, 14.715], [9.151, 0.716, 18.619], [2.473, 9.444, 20.545], [0.453, 0.358, 16.349], [3.8, 7.518, 18.161], [2.262, 7.538, 16.812], [7.725, 2.449, 20.545], [-0.011, 0.698, 22.307], [6.611, 7.698, 20.836], [-0.404, 9.566, 13.984], [2.797, 7.696, 22.36], [9.196, 9.447, 21.944], [5.03, 5.856, 18.255], [7.724, 9.45, 20.558], [2.47, 5.946, 20.544], [0.436, 0.929, 14.094], [-0.048, 2.447, 20.352], [8.771, 2.395, 16.844], [6.022, 9.393, 16.736], [-0.056, 5.951, 20.356], [2.476, 2.445, 20.551], [5.238, 4.203, 22.308], [7.619, 0.689, 17.173], [2.798, 0.694, 22.364], [4.769, 9.427, 18.233], [3.704, 0.786, 18.345], [1.223, 0.703, 18.615], [2.966, 9.503, 16.789], [6.612, 0.699, 20.841], [1.008, 7.728, 18.624], [7.723, 5.949, 20.554], [5.237, 7.692, 22.303], [5.655, 5.363, 14.479], [6.609, 4.199, 20.836], [-0.098, 9.659, 18.074], [3.944, 2.446, 21.94], [8.36, 7.54, 15.058], [5.198, 2.452, 20.357], [6.451, 4.381, 18.732], [-0.012, 7.698, 22.317], [5.199, 9.442, 20.35], [1.36, 4.196, 20.835], [1.361, 0.695, 20.837], [0.04, 2.823, 14.554], [-0.362, 7.85, 14.628], [2.382, 0.842, 16.677], [4.676, 3.734, 14.25], [0.905, 4.082, 15.599], [1.49, 2.724, 16.796], [6.281, 0.661, 18.692], [0.27, 8.201, 16.379], [8.813, 4.255, 12.594], [6.274, 5.961, 16.513], [1.863, 7.506, 14.61], [7.008, 3.959, 15.109], [0.273, 1.601, 12.182], [5.741, 2.417, 15.223]]}, "run_times": ["melt and quench of 2 cells with the learned potential PET-MAD, 64 runs (158 atoms): 1,997 to 5,531 s each on 4 vCPUs (AMD EPYC, Intel Xeon).", "r²SCAN relaxation, 128 runs (158 atoms): 118 to 1,079 s each on 16 vCPUs (AMD EPYC, Intel Xeon).", "HSE06 single point, 4 runs (158 atoms): 459 to 984 s each on 16 vCPUs (AMD EPYC, Intel Xeon)."]}